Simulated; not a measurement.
{"formula": "AgSb", "space_group": "Cmcm", "property": "orbital make-up of the electronic states", "method": {"name": "r²SCAN+rVV10, with Löwdin's projections of the states", "program": "our DFT code", "known_error": "In our tests on 61 crystals, our DFT code and VASP agreed within 0.05 eV on a centre and 1 point on a share nine times in ten, but another choice of orbitals often changes a share by 10 to 60% of itself, and typically moves a centre by 0.1 eV, or by 0.3 for an early metal's d and 0.7 for a metal's p."}, "notes": ["Our DFT code projects the states on free atoms' orbitals, made orthogonal by Löwdin's method, and our own script averages over energy, so counts and shares are approximate.", "A shell's centre is the mean energy of the middle 80% of its filled states, over all its element's atoms, and its marks are the means around their 10% and 90% points. Its count includes its share of the bonds, so a formally empty shell has one too.", "Energies are from the Fermi level, and states are counted down to −12 eV, or −17 for Sb 5s and Sb 5p. A shell may have gaps between its marks, so its centre is a mean and needn't be a level. Weight in a distant band can pull a mark far out, and the centre too.", "Densities of states are of both spins, and are converged to about 5%, except beside narrow peaks and in dips. Those at the Fermi level are averaged over about 0.1 eV, so beside a steep edge they take in its tail.", "The rest of the states lies in shells that aren't named, such as most elements' outer s, or in no orbital, as between the atoms. Most metals' empty p shells aren't projected on, so their neighbours' counts and shares take in part of that weight.", "These states are calculated without spin–orbit coupling, which would split Sb 5p."], "values": {"filled_shells": {"Ag 4d": {"electrons_per_atom": 9.8, "centre_eV": -4.95, "lower_mark_eV": -6.0, "upper_mark_eV": -3.7}, "Sb 5s": {"electrons_per_atom": 1.8, "centre_eV": -9.11, "lower_mark_eV": -11.5, "upper_mark_eV": -3.0}, "Sb 5p": {"electrons_per_atom": 3.4, "centre_eV": -3.22, "lower_mark_eV": -7.3, "upper_mark_eV": -0.6}}, "states_at_the_fermi_level_per_eV_per_atom": 0.37, "mean_states_per_eV_per_atom_in_ranges_from_the_fermi_level": {"−1.5 to 0 eV": 0.43, "−0.3 to 0 eV": 0.39, "0 to 0.3 eV": 0.36, "0 to 1.5 eV": 0.3}, "shares_at_the_fermi_level_percent": {"Sb 5p": 70, "Ag 4d": 8, "Sb 5s": 6, "the rest": 16}, "states_at_the_fermi_level_per_eV_per_atom_of_its_element": {"Ag 4d": 0.057, "Sb 5s": 0.048, "Sb 5p": 0.52}}, "structure": {"cell": {"a": 3.031, "b": 14.243, "c": 4.143}, "sites": [["Ag", "4c", 0, 0.2002, 0.25], ["Sb", "4c", 0, 0.4115, 0.25]], "relaxed_in": "r²SCAN+rVV10", "starting_structure": "a calculated one from the Alexandria database"}, "ground_state": {"method": "r²SCAN+rVV10", "program": "our DFT code", "energy_above_hull_meV_per_atom": 103, "magnetic_order": "none"}, "notes_on_the_results": {"notes": ["Within 1.5 eV of the Fermi level the density of states, per eV and atom and averaged over about 0.1 eV, is highest (0.50) at −1.05 eV. Within 1.5 eV of the Fermi level it is lowest (0.28) at +1.15 eV.", "The remaining notes are on the crystal's structure and ground state.", "The crystal's relaxation began in space group P2_1/m with 4 atoms in the primitive cell, and ended within 0.03 Å of the higher symmetry of space group Cmcm."]}, "run_times": {"this_property": ["Our DFT code, r²SCAN+rVV10 single point with density of states (4 atoms, 540 k-points, 3,168-point k-mesh for the density of states): 15 s on 16 vCPUs (AMD EPYC)."]}}